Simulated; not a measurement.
{"formula": "Pd6Cu2Sn", "space_group": "C2/m", "property": "Mössbauer parameters", "of": {"nucleus": "119Sn"}, "method": {"name": "r²SCAN", "program": "dft", "known_error": "In our tests its isomer shifts missed 27 measured ones by 0.12 mm/s on average, and its splittings were typically a quarter off, and too large for tin(II)."}, "notes": ["The parameters are for atoms at rest. Velocities are for the γ ray of 23.87 keV. The splitting has the sign of eQVzz, for the excited level's tabulated quadrupole moment Q of −132 mb (Stone, IAEA, INDC(NDS)-0833, 2021).", "The isomer shift is against CaSnO₃ or SnO₂, from the density at the nucleus by a straight line that is fitted to the measured shifts of 27 sites. How well it ranks similar crystals hasn't been tested.", "Spin–orbit coupling is left out, which can move the gradients at and beside Sn. In our tests it moved some heavy elements' by next to nothing, and Bi's in Bi₂Se₃ by over half."], "structure": {"cell": {"a": 8.433, "b": 4.019, "c": 8.107, "beta": 105.09}, "sites": [["Pd", "4i", 0.0051, 0, 0.3287], ["Pd", "4i", 0.3352, 0, 0.447], ["Pd", "4i", 0.339, 0, 0.1089], ["Cu", "4i", 0.3202, 0, 0.7635], ["Sn", "2a", 0, 0, 0]], "relaxed_in": "r²SCAN", "starting_structure": "a calculated one from the Alexandria database"}, "values": {"sites": {"Sn": {"isomer_shift_mm_per_s": 1.48, "quadrupole_splitting_mm_per_s": 0.67, "Vzz_1e21_V_per_m2": -8.04, "asymmetry": 0.2, "Vzz_axis": "at 30° to its shortest bond (to Pd)"}}}, "ground_state": {"method": "r²SCAN", "program": "dft", "energy_above_hull_meV_per_atom": 36, "magnetic_order": "none"}, "notes_on_the_results": {"notes": ["By Löwdin's projections, Sn's valence shell holds 1.36 s and 2.72 p electrons, of which the p orbital along the axis of Vzz holds 0.93 electrons, and the two across it 0.89 each on average. These counts move charge from anions to cations, so they compare only between sites with like neighbours, and to about 0.03 electron. In our tests an imbalance of under 0.2 electron followed the gradient poorly. In a few test crystals an s electron was worth about +3.6 mm/s of shift, and a p electron −0.4."]}, "run_times": {"this_property": ["r²SCAN single point with electric field gradients, 2 runs (9 atoms): 29 s (1,512 k-points) and 55 s (3,072 k-points) on 16 vCPUs (AMD EPYC).", "r²SCAN single point (9 atoms, 675 k-points): 23 s on 16 vCPUs (AMD EPYC).", "Together these used 29 vCPU-minutes."]}}